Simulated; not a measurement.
{"formula": "C14H13CuN3OS", "space_group": "P-1", "property": "Bader charges", "method": {"name": "r²SCAN+rVV10, with Bader's analysis of the density", "program": "our DFT code", "known_error": "In our tests on over 100 crystals, our DFT code's and VASP's mean charges of an element differed by 0.01 e in the median, and by about 0.3 e at most, in perchlorates, where our DFT code's match a calculation with all the electrons."}, "notes": ["Sites are numbered by element in the order of the structure's list, and are given only where an element's atoms differ by 0.05 e or more.", "A Bader charge is not an oxidation state: in a salt it's usually smaller, and in an alloy it also counts how the atoms share the space.", "Our own script averages the atoms' charges, and gives any maximum of the density on a bond between two like atoms of a non-metal or metalloid to those atoms.", "The remaining notes are on the crystal's structure and ground state.", "r²SCAN binds monovalent Cu in oxides too weakly against divalent Cu and the metal, by about 0.1 eV for each Cu atom in our test against measurement. So it makes Cu₂O unstable against CuO and Cu, though the real one is stable.", "Without a U, the gap in r²SCAN+rVV10 of a compound with moments on an open d shell can be several times too narrow.", "r²SCAN+rVV10 can choose the wrong magnetic order, or give one to a crystal that really has none."], "caution": "The crystal's structure or ground state is in some doubt; see the notes after the results.", "structure": {"cell": {"a": 7.666, "b": 8.191, "c": 10.42, "alpha": 92.48, "beta": 97.89, "gamma": 90.14}, "sites": [["N", "2i", 0.1127, 0.1746, 0.0093], ["N", "2i", 0.2205, 0.972, 0.2807], ["N", "2i", 0.2609, 0.8212, 0.0551], ["H", "2i", 0.0092, 0.529, 0.8288], ["H", "2i", 0.251, 0.5065, 0.3382], ["H", "2i", 0.2634, 0.6965, 0.0561], ["H", "2i", 0.2469, 0.854, 0.9606], ["H", "2i", 0.2881, 0.3901, 0.7948], ["H", "2i", 0.3067, 0.2191, 0.6021], ["H", "2i", 0.3123, 0.0893, 0.4518], ["H", "2i", 0.3873, 0.8012, 0.7385], ["H", "2i", 0.3941, 0.6266, 0.5415], ["H", "2i", 0.3879, 0.7728, 0.3067], ["H", "2i", 0.4365, 1.0167, 0.1012], ["H", "2i", 0.4964, 0.9663, 0.3346], ["H", "2i", 0.4608, 0.1762, 0.8825], ["Cu", "2i", 0.0527, 0.9177, 0.1324], ["C", "2i", 0.0155, 0.4516, 0.7425], ["C", "2i", 0.0354, 0.25, 0.5159], ["C", "2i", 0.0386, 0.1475, 0.3997], ["C", "2i", 0.1169, 0.8731, 0.6913], ["C", "2i", 0.1232, 0.6693, 0.4629], ["C", "2i", 0.1292, 0.5687, 0.3506], ["C", "2i", 0.1725, 0.3732, 0.7225], ["C", "2i", 0.1822, 0.2762, 0.6124], ["C", "2i", 0.1975, 0.0681, 0.3787], ["C", "2i", 0.2233, 0.271, 0.0504], ["C", "2i", 0.2724, 0.7894, 0.6654], ["C", "2i", 0.2747, 0.6916, 0.5568], ["C", "2i", 0.3913, 0.8979, 0.2732], ["C", "2i", 0.4209, 0.8925, 0.132], ["O", "2i", 0.1306, 0.9618, 0.7985], ["S", "2i", 0.38, 0.3969, 0.1064]], "relaxed_in": "r²SCAN+rVV10", "starting_structure": "a measured one from the Crystallography Open Database"}, "values": {"mean_charges_e": {"N": -1.28, "H": 0.1, "Cu": 1.14, "C": 0.17, "O": -1.2, "S": 0.21}, "charges_of_unlike_sites_e": {"N1": -1.45, "N2": -1.27, "N3": -1.12, "H1": 0.05, "H2": 0.05, "H3": 0.42, "H4": 0.46, "H5": 0.04, "H6": 0.01, "H7": 0.05, "H8": 0.07, "H9": 0.04, "H10": 0.03, "H11": 0.04, "H12": 0.03, "H13": 0.05, "C1": -0.03, "C2": -0.01, "C3": 0.01, "C4": 0.75, "C5": 0.0, "C6": -0.05, "C7": -0.03, "C8": -0.03, "C9": 0.66, "C10": 0.49, "C11": -0.05, "C12": -0.05, "C13": 0.35, "C14": 0.33}, "mean_basin_volumes_Å3": {"N": 14.0, "H": 6.3, "Cu": 10.8, "C": 9.8, "O": 14.8, "S": 32.2}}, "ground_state": {"method": "r²SCAN+rVV10", "program": "our DFT code", "energy_above_hull_meV_per_atom": 199, "magnetic_order": "ferromagnetic", "kind_of_order_is_decided_in_this_method": false}, "notes_on_the_results": {"notes": ["The remaining notes are on the crystal's structure and ground state.", "The magnetic order is undecided, since the lowest states are too close to rank with confidence.", "The gap depends on the order: in r²SCAN+rVV10 and on the same k-points, another state, with opposed spins and no net moment, has a gap that is 0.07 eV wider."]}, "run_times": {"this_property": ["Our DFT code, r²SCAN+rVV10 single point with Bader charges (66 atoms, 72 k-points, spin-polarised): 5.5 min on 16 vCPUs (Intel Xeon)."]}}